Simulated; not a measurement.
{"formula": "WMoSi4", "space_group": "P4/mmm", "property": "orbital make-up of the electronic states", "method": {"name": "r²SCAN, with Löwdin's projections of the states", "program": "our DFT code", "known_error": "In our tests on 61 crystals, our DFT code and VASP agreed within 0.05 eV on a centre and 1 point on a share nine times in ten, but another choice of orbitals often changes a share by 10 to 60% of itself, and typically moves a centre by 0.1 eV, or by 0.3 for an early metal's d and 0.7 for a metal's p."}, "notes": ["Our DFT code projects the states on free atoms' orbitals, made orthogonal by Löwdin's method, and our own script averages over energy, so counts and shares are approximate.", "A shell's centre is the mean energy of the middle 80% of its filled states, over all its element's atoms, and its marks are the means around their 10% and 90% points. Its count includes its share of the bonds, so a formally empty shell has one too.", "Energies are from the Fermi level, and states are counted down to −17 eV. A shell may have gaps between its marks, so its centre is a mean and needn't be a level. Weight in a distant band can pull a mark far out, and the centre too.", "Densities of states are of both spins, and are converged to about 5%, except beside narrow peaks and in dips. Those at the Fermi level are averaged over about 0.1 eV, so beside a steep edge they take in its tail.", "The rest of the states lies in shells that aren't named, such as most elements' outer s, or in no orbital, as between the atoms. Most metals' empty p shells aren't projected on, so their neighbours' counts and shares take in part of that weight.", "These states are calculated without spin–orbit coupling, which would split W 5d."], "values": {"filled_shells": {"W 5d": {"electrons_per_atom": 5.5, "centre_eV": -3.36, "lower_mark_eV": -8.0, "upper_mark_eV": -1.1}, "Mo 4d": {"electrons_per_atom": 5.7, "centre_eV": -3.18, "lower_mark_eV": -7.6, "upper_mark_eV": -1.1}, "Si 3p": {"electrons_per_atom": 2.7, "centre_eV": -4.99, "lower_mark_eV": -10.2, "upper_mark_eV": -2.1}}, "states_at_the_fermi_level_per_eV_per_atom": 0.067, "mean_states_per_eV_per_atom_in_ranges_from_the_fermi_level": {"−1.5 to 0 eV": 0.23, "−0.3 to 0 eV": 0.069, "0 to 0.3 eV": 0.069, "0 to 1.5 eV": 0.2}, "shares_at_the_fermi_level_percent": {"Mo 4d": 37, "Si 3p": 30, "W 5d": 30, "the rest": 3}, "states_at_the_fermi_level_per_eV_per_atom_of_its_element": {"W 5d": 0.12, "Mo 4d": 0.15, "Si 3p": 0.03}}, "structure": {"cell": {"a": 3.206, "c": 7.812}, "sites": [["W", "1a", 0, 0, 0], ["Mo", "1d", 0.5, 0.5, 0.5], ["Si", "2g", 0, 0, 0.3354], ["Si", "2h", 0.5, 0.5, 0.1655]], "relaxed_in": "r²SCAN", "starting_structure": "a calculated one from the Materials Project"}, "ground_state": {"method": "r²SCAN", "program": "our DFT code", "energy_above_hull_meV_per_atom": 0, "magnetic_order": "none"}, "notes_on_the_results": {"notes": ["Within 1.5 eV of the Fermi level the density of states, per eV and atom and averaged over about 0.1 eV, is highest (0.38) at the upper end of that range. Within 1.5 eV of the Fermi level it is lowest (0.067) at −0.05 eV."]}, "run_times": {"this_property": ["Our DFT code, r²SCAN single point with density of states (6 atoms, 605 k-points, 3,600-point k-mesh for the density of states): 22 s on 4 vCPUs (AMD EPYC)."]}}